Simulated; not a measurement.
{"formula": "Tb", "space_group": "Im-3m", "property": "Bader charges", "method": {"name": "r²SCAN, with Bader's analysis of the density", "program": "our DFT code", "known_error": "In our tests on ten compounds of lanthanides with 4f in the core, our DFT code's charge on the lanthanide was 0.03 to 0.08 e higher than VASP's, and no other element's differed by more."}, "notes": ["A Bader charge is not an oxidation state: in a salt it's usually smaller, and in an alloy it also counts how the atoms share the space.", "Our own script averages the atoms' charges, and gives any maximum of the density on a bond between two like atoms of a non-metal or metalloid to those atoms.", "Electrons between the atoms, as in an electride, count as an atom's unless the density has a maximum there.", "The remaining notes are on the crystal's structure and ground state.", "Tb is calculated as trivalent, with its 4f electrons held in the core, so their moment and levels are left out. Its PAW file is pslibrary's, regenerated with an added f projector that was set by agreement with VASP."], "caution": "The crystal's structure or ground state is in some doubt; see the notes after the results.", "values": {"mean_charges_e": {"Tb": 0.0}, "mean_basin_volumes_Å3": {"Tb": 32.5}}, "structure": {"cell": {"a": 4.019}, "sites": [["Tb", "2a", 0, 0, 0]], "relaxed_in": "r²SCAN", "starting_structure": "a calculated one from the Materials Project"}, "ground_state": {"method": "r²SCAN", "program": "our DFT code", "energy_above_hull_meV_per_atom": 123, "magnetic_order_without_4f_moments": "none"}, "notes_on_the_results": {"notes": ["The remaining notes are on the crystal's structure and ground state.", "The crystal lies 123 meV per atom above another structure of this formula, one from the Materials Project in space group P6_3/mmc."]}, "run_times": {"this_property": ["Our DFT code, r²SCAN single point with Bader charges (1 atom, 19×19×19 k-mesh): 5 s on 4 vCPUs (Intel Xeon)."]}}